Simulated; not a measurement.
{"formula": "Cu2HgSiSe4", "space_group": "Pmn2_1", "property": "point defect", "of": {"defect": "F on Se's site", "site": ["Se", "4b", 0.2268, 0.1574, 0.3642]}, "method": {"name": "HSE06 supercell at one k-point, with the atoms held where r²SCAN left them after a search in PBEsol, and corrected for its size", "program": "VASP 6.6.1, with our DFT code for the band gap and the permittivities, and pydefect 0.10.1 for the correction", "known_error": "Twenty donors' levels were 0.13 eV from measured ones on average, but the eight deeper than 0.1 eV were 0.3 off and the worst 1.2."}, "notes": ["Charges from +1 to −1 were calculated, in a supercell of 48 atoms whose images lie 9.5 Å apart. There, at one mean-value k-point, away from Γ, VASP relaxed twelve defect structures with PBEsol, and then, with r²SCAN, the best at each charge that the defect held. A relaxation stops, often at its first step in the second functional, once it is predicted to gain under 4 meV more in the first or 8 meV in the second, and that gain is counted. One that runs out of steps may have up to 50 meV left. The size correction (after Kumagai and Oba) uses a static permittivity of 11.8 to 17.4 by axis, from our DFT code's perturbation theory with r²SCAN. That functional gives this crystal a direct gap of only 0.30 eV, so the permittivity is a rough one, from a coarse k-mesh that avoids the points of high symmetry. Of three sites it is on the one that is lowest at a charge of +1, by 0.24 and 0.26 eV in PBEsol. Its other charges were started only there, and on another site its levels may differ.", "A DX centre isn't ruled out, since the search has missed that deep state of charge −1 in other such donors. Only the nearest neighbours are listed, so longer bonds may be left out.", "A shallow level's depth isn't the hybrid's own, since the model takes its mass and permittivity from the study in r²SCAN.", "The remaining notes are on the crystal's structure and ground state.", "The ground state's two gaps alone don't show whether spin–orbit coupling has inverted the bands.", "r²SCAN puts Cu's and Ag's filled d levels too high, so such a compound's gap is typically 0.6 to 1.1 eV too narrow, and can close."], "caution": "Some of these results are doubtful; see the notes after them.", "values": {"host_band_gap_eV": 1.05, "stable_charges": [1, 0], "transition_levels": [{"charges": "+1/0", "above_valence_band_eV": 1.05, "below_conduction_band_eV": 0.0, "kind": "shallow donor"}]}, "structure": {"cell": {"a": 8.035, "b": 6.81, "c": 6.589}, "sites": [["Cu", "4b", 0.2517, 0.1738, 0], ["Hg", "2a", 0, 0.6493, 0.002], ["Si", "2a", 0, 0.3214, 0.4939], ["Se", "2a", 0, 0.2886, 0.8426], ["Se", "2a", 0, 0.6492, 0.4066], ["Se", "4b", 0.2268, 0.1574, 0.3642]], "relaxed_in": "r²SCAN", "starting_structure": "a calculated one from the Materials Project"}, "ground_state": {"method": "r²SCAN", "program": "our DFT code", "energy_above_hull_meV_per_atom": 0, "magnetic_order": "none"}, "notes_on_the_results": {"notes": ["VASP then ran HSE06 on three of the defect's structures and on the perfect cell, with the atoms held. Those are the states that were stable in r²SCAN or might become so, and the hybrid hasn't tested any other charge. The valence-band top is the perfect cell's highest level, moved by r²SCAN's step from its k-point to the true top, and the gap of 1.0 eV is HSE06's by our DFT code. These values leave out spin–orbit coupling, which narrows the ground state's gap by 0.02 eV.", "As the Fermi level rises through the gap, the defect's charge goes from +1 to 0. (+1/0) is shallow: no deeper state of its electron was found, and a hydrogen-like model with a calculated band mass of 0.11 free-electron masses binds it by under 0.01 eV. No negative state was found to be stable in the gap (though the crossing (+1/−1) lies only 0.24 eV inside the conduction band).", "Counting from the valence-band top, the study from r²SCAN's energies, in the same gap, has (+1/0) shallow, under 0.01 eV from the conduction-band bottom by a hydrogen-like model.", "At a charge of +1, it has 1 Si at 1.61 Å, where Se had 1 Si at 2.30 Å, 2 Cu at 2.42 Å and 1 Hg at 2.72 Å, and lies 0.8 Å off the site, and 2 Cu atoms have moved 0.6 to 0.7 Å away from the defect's site.", "In HSE06 some of the charge is in a band at a charge of 0, so that state is left out.", "These further numbers aren't settled. A state at a charge of 0 isn't counted, since some of the charge is in a band. If it is counted, then by HSE06's own states, at +1, 0 and −1, (+1/0) lies 0.65 eV inside the conduction band. The energy of so spread an electron depends on the cell. At its one k-point, the perfect crystal's lowest empty level lies 0.83 eV above the conduction-band bottom, and the electron gains up to 0.12 eV by exchange with itself."]}, "run_times": {"this_property": ["Our DFT code, HSE06 single point with band energies (16 atoms, 54 k-points, bands at 1 k-point): 3.5 min on 16 vCPUs (AMD EPYC).", "Our DFT code, r²SCAN single point with band energies (16 atoms, 54 k-points, bands at 4 k-points): 27 s on 4 vCPUs (AMD EPYC).", "Our DFT code, r²SCAN DFPT permittivity and Born charges with their ground state (16 atoms, 36 k-points): 6.0 min on 16 vCPUs (AMD EPYC).", "Our DFT code, r²SCAN DFPT Γ-point phonons with their ground state (16 atoms, 36 k-points): 62 min on 16 vCPUs (AMD EPYC).", "pydefect, finite-size charge corrections, 16 runs: 2 to 3 s each on 4 vCPUs, summing to 36 s.", "Its runs, timed or not, include those on the perfect crystal, and the semilocal search for the defect's structures."]}}